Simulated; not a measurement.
{"formula": "VCo4Ga5", "space_group": "P4/mmm", "property": "relaxed structure and formation energy", "method": {"name": "r²SCAN", "program": "dft", "known_error": "On magnetic metals in our tests, it missed measured formation enthalpies by 0.08 eV per atom and volumes by 2% on average. Its competing phases and elements may have used any of our builds. Put on one zero, their energies agreed within 0.13 meV per atom in nine of ten, but about one magnetic run in fifty ended in another state."}, "notes": ["A learned potential took the relaxation's first steps, and DFT finished it. No distortion of lower symmetry was looked for, except any that an order of spins or orbitals brings, so the crystal may be unstable against one.", "The hull is built from a list of measured and predicted phases of these elements, in the same method. Most of those were relaxed by a learned potential and then loosely by DFT, which in a few left the potential's cell as it was.", "In our tests the cohesive energies of 22 transition metals missed by 0.4 eV per atom on average, and a compound carries its elements' errors in proportion.", "The states at the Fermi level are averaged over about 0.1 eV.", "A label such as Co1 counts that element's sites, in the structure's order.", "The formation energy is relative to bcc V, ferromagnetic fcc Co (lower in r²SCAN than its usual form) and α-Ga.", "Our list of phases has no other structure of this formula, so none was compared.", "r²SCAN puts the magnetic metals Cr, Fe and Co too low in energy beside many of their compounds, so one that has been made can seem unstable, most of all where that element is among its competing phases. In our tests, the formation energies of CoSb, Co₂P, Zr₂Co, HfCo₂, FeGe, FeSi and Cr₃Si lay about 0.1 to 0.2 eV per atom above measured ones, but those of Pt's alloys with Cr or Fe (CrPt₃, FePt, FePt₃ and Fe₃Pt) lay about as far below.", "r²SCAN can give a metal moments that are too large, or that the real one lacks, and can choose the wrong order."], "values": {"formation_energy_eV_per_atom": -0.191, "energy_above_hull_meV_per_atom": 58, "cohesive_energy_eV_per_atom": 3.97, "band_gap_eV": 0.0, "states_at_fermi_level_per_eV_per_atom": 0.24, "unenhanced_sommerfeld_coefficient_mJ_per_K2_per_mol_of_atoms": 0.56, "density_g_per_cm3": 8.62, "volume_Å3_per_atom": 12.23, "magnetic_order": "antiferromagnetic", "kind_of_order_is_decided_in_this_method": true, "net_moment_μB_per_formula_unit": 0.0, "dimensions_of_bonding": 3, "is_polar": false, "nearest_neighbours_Å": {"Co–Ga": 2.46, "V–Ga": 2.75}, "neighbours": {"V": "8 Ga at 2.75 Å and 4 V at 2.77 Å [cuboctahedron]", "Co1": "8 Ga (4 at 2.46 and 4 at 2.49 Å) and 4 Co at 2.77 Å", "Co2": "8 Ga (4 at 2.46 and 4 at 2.48 Å) and 4 Co at 2.77 Å", "Ga1": "8 Co at 2.46 Å and 4 Ga at 2.77 Å", "Ga2": "4 Co at 2.49 Å, 4 V at 2.75 Å and 4 Ga at 2.77 Å", "Ga3": "8 Co (4 at 2.46 and 4 at 2.48 Å) and 4 Ga at 2.77 Å"}, "shortest_distances_of_other_pairs_Å": {"V–Co": 3.47}, "lowest_mixture_of_other_formulas": [{"formula": "CoGa2", "space_group": "P4/mmm", "share_of_atoms": 0.6, "formation_energy_eV_per_atom": -0.204, "structure_is_by_analogy": true}, {"formula": "Co2VGa", "space_group": "Fm-3m", "share_of_atoms": 0.4, "formation_energy_eV_per_atom": -0.318, "structure_is_from": "the Materials Project"}], "energy_above_that_mixture_meV_per_atom": 58}, "structure": {"cell": {"a": 2.773, "c": 15.914}, "sites": [["V", "1a", 0, 0, 0], ["Co", "2g", 0, 0, 0.2179], ["Co", "2g", 0, 0, 0.4062], ["Ga", "1d", 0.5, 0.5, 0.5], ["Ga", "2h", 0.5, 0.5, 0.1212], ["Ga", "2h", 0.5, 0.5, 0.3111]], "relaxed_in": "r²SCAN", "before_relaxation": {"source": "a calculated one from the Alexandria database", "space_group": "P4/mmm", "cell": {"a": 2.841, "c": 15.355}, "sites": [["V", "1a", 0, 0, 0], ["Co", "2g", 0, 0, 0.2131], ["Co", "2g", 0, 0, 0.4044], ["Ga", "1d", 0.5, 0.5, 0.5], ["Ga", "2h", 0.5, 0.5, 0.1168], ["Ga", "2h", 0.5, 0.5, 0.3081]]}}, "notes_on_the_results": {"notes": ["Its electrons could fill whole bands, but these overlap the next by at least 1.04 eV."]}, "run_times": {"relaxation_and_ground_state": ["The learned potential PET-OMat, first guess at the structure, which DFT may not use (10 atoms): 10 s on 4 vCPUs (AMD EPYC).", "r²SCAN single point (10 atoms, 64 k-points, spin-polarised): 41 s on 4 vCPUs (AMD EPYC).", "r²SCAN single point (20 atoms, 196 k-points, spin-polarised, light settings): 30 s on 16 vCPUs (AMD EPYC).", "r²SCAN relaxation, 4 runs (spin-polarised): from 19 s (10 atoms, 507 k-points, 5 steps) to 50 s (10 atoms, 784 k-points, 7 steps) on 16 vCPUs (AMD EPYC), summing to 2.0 min.", "r²SCAN single point, 9 runs (10 atoms, light settings): from 12 s (392 k-points) to 40 s (392 k-points, spin-polarised) on 4 vCPUs (AMD EPYC), summing to 4.1 min.", "r²SCAN single point, 16 runs (spin-polarised): from 10 s (20 atoms, 196 k-points, light settings) to 28 s (20 atoms, 392 k-points) on 16 vCPUs (AMD EPYC), summing to 4.6 min.", "r²SCAN single point with band energies (20 atoms, 392 k-points, bands at 111 k-points, spin-polarised): 41 s on 16 vCPUs (AMD EPYC).", "Together these used 2.4 vCPU-hours."]}}